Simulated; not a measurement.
{"formula": "PbFe2PaO8", "space_group": "I-4m2", "property": "plasma frequency and Fermi velocity", "method": {"name": "r²SCAN+U (U = 2.5 eV on Fe)", "program": "The DFT code and BoltzTraP2 26.3.1", "known_error": "In our tests on 28 metals, its plasma frequencies missed the measured ones by 13% in the median and were mostly too high, most of all in the magnets Fe and FeSn, at 1.7 and 2.6 times the measured."}, "notes": ["BoltzTraP2 interpolated the bands from 349 irreducible k-points. The sums over the Fermi surface are at 300 K, without spin–orbit coupling. The plasma frequency is Drude's, unscreened. All electrons are taken to have one mean free path λ, which isn't calculated. Correlations that make electrons heavier are left out.", "In reality an actinide's 5f bands are much changed by spin–orbit coupling and by correlation, which are left out, so these figures are only a rough guide wherever those bands reach the Fermi level.", "These figures depend on the U, and this method can leave a real Mott insulator metallic.", "These are the figures of the magnetic order that is given, and can change much with that order.", "The remaining notes are on the crystal's structure and ground state.", "Few compounds of Pa have been made, so a missing competing phase is likelier than usual.", "r²SCAN+U can choose the wrong magnetic order, or give one to a crystal that really has none."], "caution": "The crystal's structure or ground state is in some doubt; see the notes after the results.", "structure": {"cell": {"a": 6.847, "c": 6.768}, "sites": [["Pb", "2a", 0, 0, 0], ["Fe", "2b", 0, 0, 0.5], ["Fe", "2c", 0, 0.5, 0.25], ["Pa", "2d", 0, 0.5, 0.75], ["O", "8i", 0.1908, 0, 0.3109], ["O", "8i", 0.3128, 0, 0.9446]], "relaxed_in": "r²SCAN+U (U = 2.5 eV on Fe)", "starting_structure": "a calculated one from the Alexandria database"}, "values": {"plasma_frequency_eV": 2.05, "rms_fermi_velocity_1e5_m_per_s": 2.37, "resistivity_times_mean_free_path_1e-16_ohm_m2": 30.9, "lowest_plasma_frequency_eV": 0.95, "highest_plasma_frequency_eV": 2.42, "resistivity_times_mean_free_path_along_best_axis_1e-16_ohm_m2": 22.9, "resistivity_times_mean_free_path_along_worst_axis_1e-16_ohm_m2": 102, "spin_polarisation_of_current_percent": -33}, "ground_state": {"method": "r²SCAN+U", "program": "dft", "energy_above_hull_meV_per_atom": 181, "magnetic_order": "ferrimagnetic"}, "notes_on_the_results": {"notes": ["The plasma frequency is 2.42 eV in the ab plane and 0.95 along c, with a root mean square of 2.05.", "The resistivity times λ is 22.9 × 10⁻¹⁶ Ω m² in the ab plane and 102 along c, with a harmonic mean of 30.9.", "The mean plasma frequency is 1.19 eV for the majority spin and 1.67 eV for the minority spin, which add in squares. In these sums the two spins have 0.20 and 0.18 states per eV and atom, with root-mean-square velocities of 1.88 and 2.82 × 10⁵ m/s. With one relaxation time, the current's spin polarisation is 33%, in favour of the minority spin.", "The remaining notes are on the crystal's structure and ground state.", "Its opposed Fe moments are equal, as in an antiferromagnet, and it counts as ferrimagnetic only because no symmetry relates their sites.", "The ground state's Fermi level lies about 0.5 eV below a gap of about 0.4 eV, with 1 hole between them for every 12 atoms.", "The crystal comes out as a metal with its U, which suits insulators: a U favours moments, and an order of charges or orbitals that would open a gap can be missed."]}, "run_times": {"this_property": ["r²SCAN+U single point with band energies, 5 runs (12 atoms, 500 k-points, spin-polarised): from 35 s (bands at 59 k-points) to 85 s (bands at 349 k-points) on 16 vCPUs (Intel Xeon), summing to 5.1 min.", "BoltzTraP2, band interpolation and Boltzmann transport, 3 runs (12 atoms, 4 bands): from 2 s (59 irreducible k-points) to 3 s (349 irreducible k-points) on 4 vCPUs (AMD EPYC), summing to 7 s.", "Together these used 82 vCPU-minutes."]}}